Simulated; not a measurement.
{"formula": "Pd2AuSe3", "space_group": "P-3m1", "property": "electric field gradients and quadrupole couplings", "method": {"name": "r²SCAN", "program": "dft", "known_error": "These runs use's own PAW data, which differ from the ground state's."}, "notes": ["The gradients are for atoms at rest. Vzz is the tensor's principal value of largest size. A coupling is the size of eQVzz/h, for the isotope's tabulated quadrupole moment Q (Stone, IAEA, INDC(NDS)-0833, 2021). A site's number counts its element's sites in the structure's order.", "Spin–orbit coupling is left out, which can move the gradients at and beside Au. In our tests it moved some heavy elements' by next to nothing, and Bi's in Bi₂Se₃ by over half."], "caution": "Some of these results are doubtful; see the notes after them.", "structure": {"cell": {"a": 7.407, "c": 5.052}, "sites": [["Pd", "1a", 0, 0, 0], ["Pd", "3e", 0.5, 0, 0], ["Au", "2d", "1/3", "2/3", 0.3569], ["Se", "6i", 0.1756, 0.8244, 0.7467]], "relaxed_in": "r²SCAN", "starting_structure": "a calculated one from the Alexandria database"}, "values": {"sites": {"Pd1": {"Vzz_1e21_V_per_m2": null}, "Pd2": {"Vzz_1e21_V_per_m2": null}, "Au": {"Vzz_1e21_V_per_m2": -6.65, "asymmetry": 0.0, "Vzz_axis": "along c", "isotope": "197Au", "quadrupole_coupling_size_MHz": 87.9, "highest_NQR_line_MHz": 44.0}, "Se": {"Vzz_1e21_V_per_m2": 12.5, "asymmetry": 0.6}}}, "ground_state": {"method": "r²SCAN", "program": "dft", "energy_above_hull_meV_per_atom": 47, "magnetic_order": "none"}, "notes_on_the_results": {"notes": ["In 10²¹ V/m², Vzz comes out as +2.26 (asymmetry 0.00) at Pd1 and +2.8 (asymmetry 0.01) at Pd2. That isn't given as a value, since it's what is left of large parts that cancel, on which our codes have disagreed.", "By Löwdin's projections in the DFT code, Au's d orbitals hold 9.73 electrons, and dxy + dx²−y² − (dxz + dyz)/2 − dz² is +0.03, with z along the axis of Vzz. These counts move charge from anions to cations, so they compare only between sites with like neighbours, and to about 0.03 electron. A positive imbalance makes Vzz more positive, but uneven p orbitals, which aren't counted, often outweigh it.", "The gradient at Au is less sure than the known error says. Those of linear gold(I) were 11 to 38% too small, and those of square-planar gold(III) up to 1.9 mm/s off, most of all where the measured one is near zero.", "At Se, a coarser mesh of k-points may change the gradient by up to a quarter, or by 0.04 × 10²¹ V/m² where it is small."]}, "run_times": {"this_property": ["r²SCAN single point with electric field gradients (12 atoms, 975 k-points): 74 s on 4 vCPUs (Intel Xeon).", "r²SCAN single point with electric field gradients on a coarser k-mesh as a check (12 atoms, 480 k-points): 34 s on 4 vCPUs (Intel Xeon).", "r²SCAN single point (12 atoms, 480 k-points): 34 s on 4 vCPUs (Intel Xeon).", "Together these used 9.5 vCPU-minutes."]}}